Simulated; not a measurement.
{"formula": "Ca2Ge3O8", "space_group": "C2/m", "property": "point defect", "of": {"defect": "N on O's site", "site": ["O", "4i", 0.0972, 0, 0.4031]}, "method": {"name": "r²SCAN supercell at one k-point, searched from several starting structures in PBEsol, corrected for its size, and set against HSE06's band edges", "program": "VASP 6.6.1, with our DFT code for the band edges and the permittivity, and pydefect 0.10.1 for the correction", "known_error": "Twenty-four acceptors' levels were 0.26 eV from measured ones on average, and mostly too deep; formation energies were 0.5 eV off for Schottky and Frenkel pairs, nearly all in halides, and a like calculation of neutral oxygen vacancies was 0.8 eV off."}, "notes": ["N₂ and O₂ are taken as no richer than at 1000 K and 1 bar, and all else is at 0 K.", "The remaining notes are on the crystal's structure and ground state.", "The gap in r²SCAN is typically 20 to 30% too narrow, by our tests."], "caution": "Some of these results are doubtful; see the notes after them.", "structure": {"cell": {"a": 11.143, "b": 5.88, "c": 4.92, "beta": 110.17}, "sites": [["Ca", "4i", 0.2771, 0, 0.8354], ["Ge", "2a", 0, 0, 0], ["Ge", "4h", 0, 0.2642, 0.5], ["O", "4i", 0.0972, 0, 0.4031], ["O", "4i", 0.3948, 0, 0.5387], ["O", "8j", 0.0983, 0.2205, 0.8899]], "relaxed_in": "r²SCAN", "starting_structure": "a calculated one from the Open Quantum Materials Database"}, "values": {"host_band_gap_eV": 5.06, "stable_charges": [0, -1], "further_charges_may_be_stable": true, "transition_levels": [{"charges": "0/-1", "above_valence_band_eV": 2.08, "below_conduction_band_eV": 2.97}], "formation_energy_with_fermi_level_at_valence_band_top_eV": {"0": 3.16, "-1": 5.25}, "formation_energy_with_fermi_level_in_mid_gap_eV": 2.72, "growth_for_these_energies": {"favours_the_defect": "most", "chemical_potentials_from_elements_at_0_K_eV": {"N": -1.03, "O": -2.8}, "in_equilibrium_with": ["the phases into which the crystal would decompose, in its place", "elemental Ge", "N₂ gas at 1000 K and 1 bar", "solid CaGe₂O₅ from the Materials Project", "solid CaGeO₃ from the Materials Project"]}, "unpaired_electrons": {"0": 1, "-1": 0}, "capture_of_a_carrier": {"charge_before": 0, "captures": "electron", "zero_phonon_line_eV": 2.98, "relaxation_energy_eV": 1.2, "mean_phonon_energy_meV": 68, "huang_rhys_factor": 17.7, "classical_barrier_to_nonradiative_capture_eV": 0.66, "emission_peak_if_radiative_eV": 1.78, "emission_width_at_300_K_eV": 0.72}}, "ground_state": {"method": "r²SCAN", "program": "our DFT code", "energy_above_hull_meV_per_atom": 18, "magnetic_order": "none"}, "notes_on_the_results": {"notes": ["Charges from +1 to −1 were calculated, in a supercell of 78 atoms whose images lie 9.8 Å apart. There, at one mean-value k-point, away from Γ, VASP relaxed ten defect structures with PBEsol, and then, with r²SCAN, the best at each charge that the defect held. A relaxation stops, often at its first step in the second functional, once it is predicted to gain under 4 meV more in the first or 8 meV in the second, and that gain is counted. One that runs out of steps may have up to 50 meV left. The size correction (after Kumagai and Oba) uses a static permittivity of 8.2 to 12.4 by axis. Of three sites it is on the one that is lowest at a charge of −1, by 0.64 and 0.65 eV in PBEsol. Its other charges were started only there, and on another site its levels may differ.", "Aligned by the mean electrostatic potential, HSE06's valence-band top lies 0.85 eV below r²SCAN's, and its conduction-band bottom 0.35 eV above r²SCAN's, whose gap is 3.87 eV with the supercell's settings. Unless it is said below, a deep level stays put while those edges move, so its depth changes by that edge's shift.", "At a charge of −1, it has 3 Ge at 1.88 to 1.96 Å and 1 Ca at 2.34 Å, where O had 3 Ge at 1.90 to 2.04 Å and 1 Ca at 2.37 Å. At a charge of 0, with one unpaired electron and 67% of the atoms' spin on one N, it has 3 Ge at 1.91 to 2.03 Å and 1 Ca at 2.46 Å, where O had 3 Ge at 1.90 to 2.04 Å and 1 Ca at 2.37 Å. At a charge of +1, it has 3 Ge at 1.92 to 2.03 Å and 1 Ca at 2.48 Å, where O had 3 Ge at 1.90 to 2.04 Å and 1 Ca at 2.37 Å.", "These energies put the crystal 18 meV per atom above its competing phases of other formulas, which is within the functional's error, so it is taken as level with them, which narrows the chemical potentials' range or fixes them.", "At a charge of 0 the defect can capture an electron from the conduction-band bottom, which frees 2.98 eV. The atoms then move, by 1.8 amu^½ Å in mass-weighted distance, and give 1.20 eV to phonons, so the emission peaks at 1.78 eV. Of that relaxation, 0.39 eV is the correction for the cell's size, mostly for the ions' polarisation beyond it. The motion and its forces are only those within the cell. By the forces that set off that motion, the phonons' mean energy is 68 meV, and so the Huang–Rhys factor is 18. That makes the band 0.67 eV wide at half its height in the cold, and 0.72 eV at 300 K. The two states' parabolas cross 0.66 eV up, which is the classical barrier to capture without light. Any error in HSE06's gap passes into these energies. Stiff modes rule the phonons' mean energy, so the Huang–Rhys factor is a lower bound. In our tests in GaN, this method's emission peaks were 0.15 to 0.9 eV too low.", "At a charge of +1, but for the move of the valence-band top to HSE06's, holes are bound hardly more deeply than in the perfect crystal, if at all, and may lie on the host. So that charge isn't counted. Whether a charge more positive than 0 is stable isn't known, since that turns on an energy that this method can't give.", "These numbers aren't settled, and are only for information. With the Fermi level at the valence-band top, the formation energy came out at 2.96 eV at a charge of +1. Counted from the valence-band top, the runs put the level (+1/0) at 0.21 eV.", "Only the nearest neighbours are listed, so longer bonds may be left out. HSE06 often makes so wide a gap too narrow, by a few tenths of an eV or, in the widest, by over 2 eV, so levels may lie further from one edge or both than is given, and one just inside the true gap may be missed. The edges' error also passes into the formation energies of charged states, and of those with a shallow or localised carrier."]}, "run_times": {"this_property": ["Our DFT code, r²SCAN single point (13 atoms, 60 k-points): 5 s on 4 vCPUs (Intel Xeon).", "Our DFT code, HSE06 single point with band energies (13 atoms, 32 k-points, bands at 4 k-points): 42 s on 16 vCPUs (AMD EPYC).", "Our DFT code, r²SCAN single point with band energies (13 atoms, 135 k-points, bands at 4 k-points): 11 s on 4 vCPUs (AMD EPYC).", "Our DFT code, r²SCAN DFPT Γ-point phonons, permittivity and Born charges with their ground state (13 atoms, 60 k-points, further k-points of its own for the field's response): 46 s on 4 vCPUs (Intel Xeon 6975P-C).", "pydefect, finite-size charge corrections, 12 runs: 2 to 3 s each on 4 vCPUs (AMD EPYC), summing to 32 s.", "Its runs, timed or not, include those on the perfect crystal, and any on an element, but not those behind its hull of competing phases."]}}